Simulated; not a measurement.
{"formula": "NiV2O6", "space_group": "C2/m", "property": "infrared spectrum", "method": {"name": "r²SCAN+U (U = 2.4 eV on Ni and 1 eV on V), from the harmonic vibrations at Γ and the Born charges, with those charges from Berry phases, and with the electronic permittivity in HSE06", "program": "dft", "known_error": "In our tests of r²SCAN on 200 measured infrared and Raman lines of 41 crystals, half of the frequencies were within 1.6% and nine in ten within 7%, soft ones worst, but no intensity was compared with a measurement; none of those tests was on a magnet."}, "notes": ["In our tests HSE06's electronic permittivity was 5% below the measured one in MnO, and 7 to 25% below PBEsol+U's in four oxides.", "By symmetry, the optical modes are 8Ag + 4Bg, seen in Raman spectra alone; and 4Au + 8Bu, seen in infrared spectra alone.", "Only a few kinds of bond are examined in naming a mode's motion, so it may also stretch others.", "The lines are at their harmonic, transverse frequencies. Stability away from Γ wasn't calculated. Intensities are areas, averaged over directions and for a mole of the formula as it's written. A relative one has the largest as 100, and is null where symmetry forbids the line. Brackets give the direction of the field that is absorbed. Only the main shares of the kinetic energy are given.", "The remaining notes are on the crystal's structure and ground state.", "In our tests on oxides of divalent Mn or Ni, the gap in r²SCAN with a U was mostly too narrow, by up to 1.8 eV.", "r²SCAN+U can choose the wrong magnetic order, or give one to a crystal that really has none."], "caution": "The crystal's structure or ground state is in some doubt; see the notes after the results.", "structure": {"cell": {"a": 9.295, "b": 3.416, "c": 6.719, "beta": 111.31}, "sites": [["Ni", "2a", 0, 0, 0], ["V", "4i", 0.1959, 0, 0.663], ["O", "4i", 0.0415, 0, 0.7319], ["O", "4i", 0.31, 0, 0.437], ["O", "4i", 0.351, 0, 0.8896]], "relaxed_in": "r²SCAN+U (U = 2.4 eV on Ni and 1 eV on V)", "starting_structure": "a calculated one from the Open Quantum Materials Database"}, "values": {"infrared_active_lines": 12, "strongest_line_cm-1": 552, "its_intensity_km_per_mol": 4824, "total_intensity_km_per_mol": 11006, "highest_polar_longitudinal_frequency_cm-1": 1004, "lines": [{"frequency_cm-1": 137, "symmetry": "Au (∥ b)", "relative_intensity": 0, "raman_active": false, "kinetic_energy": "Ni 73%, V 21%"}, {"frequency_cm-1": 168, "symmetry": "Ag", "relative_intensity": null, "raman_active": true, "kinetic_energy": "V 56%, O 44%"}, {"frequency_cm-1": 182, "symmetry": "Bg", "relative_intensity": null, "raman_active": true, "kinetic_energy": "V 70%, O 30%"}, {"frequency_cm-1": 198, "symmetry": "Bu (⊥ b)", "relative_intensity": 5, "raman_active": false, "kinetic_energy": "Ni 72%, O 20%"}, {"frequency_cm-1": 203, "symmetry": "Ag", "relative_intensity": null, "raman_active": true, "kinetic_energy": "O 79%, V 21%"}, {"frequency_cm-1": 214, "symmetry": "Bu (⊥ b)", "relative_intensity": 5, "raman_active": false, "kinetic_energy": "O 57%, Ni 33%"}, {"frequency_cm-1": 278, "symmetry": "Bg", "relative_intensity": null, "raman_active": true, "kinetic_energy": "O 100%"}, {"frequency_cm-1": 288, "symmetry": "Bu (⊥ b)", "relative_intensity": 2, "raman_active": false, "kinetic_energy": "O 75%, Ni 17%"}, {"frequency_cm-1": 289, "symmetry": "Ag", "relative_intensity": null, "raman_active": true, "kinetic_energy": "O 71%, V 29%"}, {"frequency_cm-1": 309, "symmetry": "Au (∥ b)", "relative_intensity": 0, "raman_active": false, "kinetic_energy": "O 98%"}, {"frequency_cm-1": 311, "symmetry": "Au (∥ b)", "relative_intensity": 14, "raman_active": false, "kinetic_energy": "O 76%, V 20%"}, {"frequency_cm-1": 318, "symmetry": "Bg", "relative_intensity": null, "raman_active": true, "kinetic_energy": "O 75%, V 25%"}, {"frequency_cm-1": 330, "symmetry": "Ag", "relative_intensity": null, "raman_active": true, "kinetic_energy": "O 79%, V 21%"}, {"frequency_cm-1": 362, "symmetry": "Bu (⊥ b)", "relative_intensity": 3, "raman_active": false, "kinetic_energy": "O 62%, V 24%"}, {"frequency_cm-1": 392, "symmetry": "Bu (⊥ b)", "relative_intensity": 4, "raman_active": false, "kinetic_energy": "O 82%, Ni 15%"}, {"frequency_cm-1": 444, "symmetry": "Ag", "relative_intensity": null, "raman_active": true, "kinetic_energy": "O 85%"}, {"frequency_cm-1": 534, "symmetry": "Bu (⊥ b)", "relative_intensity": 10, "raman_active": false, "kinetic_energy": "O 71%, V 27%"}, {"frequency_cm-1": 536, "symmetry": "Ag", "relative_intensity": null, "raman_active": true, "kinetic_energy": "O 89%"}, {"frequency_cm-1": 552, "symmetry": "Au (∥ b)", "relative_intensity": 100, "raman_active": false, "kinetic_energy": "O 82%, V 18%", "motion": "stretches V–O"}, {"frequency_cm-1": 743, "symmetry": "Bg", "relative_intensity": null, "raman_active": true, "kinetic_energy": "O 95%", "motion": "stretches V–O"}, {"frequency_cm-1": 812, "symmetry": "Bu (⊥ b)", "relative_intensity": 55, "raman_active": false, "kinetic_energy": "O 73%, V 27%", "motion": "stretches V–O"}, {"frequency_cm-1": 838, "symmetry": "Ag", "relative_intensity": null, "raman_active": true, "kinetic_energy": "O 70%, V 30%", "motion": "stretches V–O"}, {"frequency_cm-1": 891, "symmetry": "Bu (⊥ b)", "relative_intensity": 29, "raman_active": false, "kinetic_energy": "O 84%, V 16%", "motion": "stretches V–O"}, {"frequency_cm-1": 944, "symmetry": "Ag", "relative_intensity": null, "raman_active": true, "kinetic_energy": "O 83%, V 17%", "motion": "stretches V–O"}]}, "ground_state": {"method": "r²SCAN+U", "program": "dft", "energy_above_hull_meV_per_atom": 11, "magnetic_order": "antiferromagnetic", "kind_of_order_is_decided_in_this_method": false}, "notes_on_the_results": {"notes": ["The Born charges, as means over directions and each element's atoms, are 2.52 for Ni, 5.08 for V and −2.11 for O. A line's dipole needn't follow from the mean Born charges, since their principal values run from 3.63 to 6.45 for V and from −5.42 to −0.74 for O.", "The remaining notes are on the crystal's structure and ground state.", "Another structure of this formula, a measured one (COD 2002496) in space group P-1, lies 11 meV per atom below the crystal.", "The magnetic order is undecided, since the lowest states are too close to rank with confidence.", "The gap depends on the order: in r²SCAN+U and on the same k-points, another state, with a net moment of 2.0 μB per formula unit, has a gap that is 0.14 eV narrower."]}, "run_times": {"this_property": ["r²SCAN+U finite-difference Γ-point phonons with their ground state (18 atoms, 90 k-points, spin-polarised): 6.7 min on 16 vCPUs (Intel Xeon).", "r²SCAN+U single point with Berry-phase polarisation, 19 runs (18 atoms, 9×9×9 k-mesh, spin-polarised): 29 s to 4.4 min each on 16 vCPUs, summing to 36 min.", "HSE06 single point (18 atoms, 25 k-points, spin-polarised): 15 s on 16 vCPUs (AMD EPYC).", "HSE06 DFPT permittivity and Born charges with their ground state (18 atoms, 25 k-points, further k-points of its own for the field's response, spin-polarised): 6.7 min on 16 vCPUs (AMD EPYC).", "Together these used 13 vCPU-hours."]}}